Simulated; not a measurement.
{"series": "The ions of IrOₙF, in the gas", "what_changes": "the number of O ligands, n", "about": "These values are gathered from the members' own records, and the series may have further members that aren't given here. A pair of members is compared in the methods that have both. The methods disagree on it if two put it in opposite orders, each by more than any stated margin, and it's otherwise too close to tell if one is within that margin. Signs are counted likewise. A percentage is null where the mean size is within the margin. Agreement between methods doesn't show that they're right.", "quantities": [{"quantity": "the vertical ionisation energy, in eV", "methods_and_checks": ["Single points in PySCF, in a triple-zeta basis with diffuse functions (quadruple zeta for CCSD(T)), on ωB97X-D3(BJ) structures, with a shared spin–orbit shift and, unless the value is vertical, zero-point energy. A member may never have been made. The check that follows covers only the members that are marked as within it. On 24 measured vertical ionisation energies of transition metals' compounds (d⁰ and d¹⁰ halides and oxides, metallocenes and two carbonyls), ωB97M-V is off by a mean of 0.22 eV (2.3%), which passes the limit of 5% that was set beforehand, as do its trends."], "members": [{"member": "IrF", "note": "The spin–orbit shift, which is only rough for a transition metal's ions, is 0.11 eV for this value.", "ωB97M-V": 9.39, "PBE0-D3(BJ)": 9.39, "r²SCAN-D4": 9.54, "B2GP-PLYP-D3(BJ)": 9.47, "CCSD(T)": 9.4}, {"member": "IrOF", "ωB97M-V": 10.6, "PBE0-D3(BJ)": 10.58, "r²SCAN-D4": 10.6, "B2GP-PLYP-D3(BJ)": 10.62, "CCSD(T)": 10.67}, {"member": "IrO2F", "note": "The double hybrid lies 1.10 eV outside the other functionals' range for this value. Either side may be wrong, as where one determinant describes a species badly. In the reference determinant of B2GP-PLYP-D3(BJ), IrO2F⁺ at the neutral's structure is a mixture of spins (⟨S²⟩ is 1.06, against 0.75 for a pure doublet), which makes B2GP-PLYP-D3(BJ) less sure.", "ωB97M-V": 11.14, "PBE0-D3(BJ)": 11.01, "r²SCAN-D4": 10.69, "B2GP-PLYP-D3(BJ)": 12.23, "CCSD(T)": 11.02}], "agreement": {"margin": 0.05, "all methods": {"on_each_member's_sign": {"agree": 3, "disagree": 0}, "on_each_pair's_order": {"agree": 3, "disagree": 0}}, "PBE0-D3(BJ) against ωB97M-V": {"on_each_member's_sign": {"agree": 3, "disagree": 0}, "on_each_pair's_order": {"agree": 3, "disagree": 0}, "mean_difference": -0.05, "mean_absolute_difference_as_percent_of_the_mean_size": 0.5, "mean_absolute_difference_in_changes_between_members_as_percent_of_their_mean_size": 7.4}, "r²SCAN-D4 against ωB97M-V": {"on_each_member's_sign": {"agree": 3, "disagree": 0}, "on_each_pair's_order": {"agree": 3, "disagree": 0}, "mean_difference": -0.1, "mean_absolute_difference_as_percent_of_the_mean_size": 1.9, "mean_absolute_difference_in_changes_between_members_as_percent_of_their_mean_size": 34.3}, "B2GP-PLYP-D3(BJ) against ωB97M-V": {"on_each_member's_sign": {"agree": 3, "disagree": 0}, "on_each_pair's_order": {"agree": 3, "disagree": 0}, "mean_difference": 0.397, "mean_absolute_difference_as_percent_of_the_mean_size": 3.8, "mean_absolute_difference_in_changes_between_members_as_percent_of_their_mean_size": 61.1}, "CCSD(T) against ωB97M-V": {"on_each_member's_sign": {"agree": 3, "disagree": 0}, "on_each_pair's_order": {"agree": 3, "disagree": 0}, "mean_difference": -0.0133, "mean_absolute_difference_as_percent_of_the_mean_size": 0.6, "mean_absolute_difference_in_changes_between_members_as_percent_of_their_mean_size": 10.9}}}, {"quantity": "the adiabatic ionisation energy, in eV", "methods_and_checks": ["Single points in PySCF, in a triple-zeta basis with diffuse functions (quadruple zeta for CCSD(T)), on ωB97X-D3(BJ) structures, with a shared spin–orbit shift and, unless the value is vertical, zero-point energy. A member may never have been made. Each ion has the lowest form that any start reached. Other isomers weren't searched for, and may lie lower. The check that follows covers only the members that are marked as within it. On 23 measured adiabatic ionisation energies of transition metals' compounds (small oxides, carbonyls, Cp compounds and three monofluorides), ωB97M-V is off by a mean of 0.22 eV (2.9%), which passes the limit of 5% that was set beforehand, as do its trends."], "members": [{"member": "IrF", "note": "The spin–orbit shift, which is only rough for a transition metal's ions, is 0.12 eV for this value.", "ωB97M-V": 9.34, "PBE0-D3(BJ)": 9.34, "r²SCAN-D4": 9.49, "B2GP-PLYP-D3(BJ)": 9.43, "CCSD(T)": 9.38}, {"member": "IrOF", "note": "In B2GP-PLYP-D3(BJ) the adiabatic ionisation energy is above the vertical one, by up to 0.16 eV in electronic energy, which a method's own lowest structures and states couldn't give. These are single points on ωB97X-D3(BJ)'s, so at least one of the two values is poor there. In the reference determinant of B2GP-PLYP-D3(BJ), IrOF⁺ is a mixture of spins (⟨S²⟩ is 0.90, against 0.75 for a pure doublet), which makes B2GP-PLYP-D3(BJ) less sure.", "ωB97M-V": 10.57, "PBE0-D3(BJ)": 10.54, "r²SCAN-D4": 10.59, "B2GP-PLYP-D3(BJ)": 10.81, "CCSD(T)": 10.69}, {"member": "IrO2F", "note": "In the reference determinant of CCSD(T), IrO2F⁺ is a mixture of spins (⟨S²⟩ is 0.96, against 0.75 for a pure doublet), which makes CCSD(T) and B2GP-PLYP-D3(BJ) less sure.", "ωB97M-V": 10.9, "PBE0-D3(BJ)": 10.78, "r²SCAN-D4": 10.53, "B2GP-PLYP-D3(BJ)": 11.37, "CCSD(T)": 11.0}], "agreement": {"margin": 0.05, "all methods": {"on_each_member's_sign": {"agree": 3, "disagree": 0}, "on_each_pair's_order": {"agree": 2, "disagree": 1}}, "PBE0-D3(BJ) against ωB97M-V": {"on_each_member's_sign": {"agree": 3, "disagree": 0}, "on_each_pair's_order": {"agree": 3, "disagree": 0}, "mean_difference": -0.05, "mean_absolute_difference_as_percent_of_the_mean_size": 0.5, "mean_absolute_difference_in_changes_between_members_as_percent_of_their_mean_size": 7.7}, "r²SCAN-D4 against ωB97M-V": {"on_each_member's_sign": {"agree": 3, "disagree": 0}, "on_each_pair's_order": {"agree": 2, "disagree": 1}, "mean_difference": -0.0667, "mean_absolute_difference_as_percent_of_the_mean_size": 1.8, "mean_absolute_difference_in_changes_between_members_as_percent_of_their_mean_size": 33.3}, "B2GP-PLYP-D3(BJ) against ωB97M-V": {"on_each_member's_sign": {"agree": 3, "disagree": 0}, "on_each_pair's_order": {"agree": 3, "disagree": 0}, "mean_difference": 0.267, "mean_absolute_difference_as_percent_of_the_mean_size": 2.6, "mean_absolute_difference_in_changes_between_members_as_percent_of_their_mean_size": 24.4}, "CCSD(T) against ωB97M-V": {"on_each_member's_sign": {"agree": 3, "disagree": 0}, "on_each_pair's_order": {"agree": 3, "disagree": 0}, "mean_difference": 0.0867, "mean_absolute_difference_as_percent_of_the_mean_size": 0.8, "mean_absolute_difference_in_changes_between_members_as_percent_of_their_mean_size": 5.1}}}, {"quantity": "the adiabatic electron affinity, in eV", "methods_and_checks": ["Single points in PySCF, in a triple-zeta basis with diffuse functions (quadruple zeta for CCSD(T)), on ωB97X-D3(BJ) structures, with a shared spin–orbit shift and, unless the value is vertical, zero-point energy. A member may never have been made. Each ion has the lowest form that any start reached. Other isomers weren't searched for, and may lie lower. The check that follows covers only the members that are marked as within it. On 36 measured adiabatic electron affinities of transition metals' compounds (mostly oxides and carbonyls, with only two halides), ωB97M-V is off by a mean of 0.20 eV (9.8%), which passes the limit of 12% that was set beforehand, as do its trends."], "members": [{"member": "IrF", "note": "The spin–orbit shift, which is only rough for a transition metal's ions, is 0.40 eV for this value.", "ωB97M-V": 1.61, "PBE0-D3(BJ)": 1.73, "r²SCAN-D4": 1.78, "B2GP-PLYP-D3(BJ)": 1.75, "CCSD(T)": 1.91}, {"member": "IrOF", "ωB97M-V": 2.49, "PBE0-D3(BJ)": 2.49, "r²SCAN-D4": 2.42, "B2GP-PLYP-D3(BJ)": 2.32, "CCSD(T)": 2.38}, {"member": "IrO2F", "ωB97M-V": 2.77, "PBE0-D3(BJ)": 2.67, "r²SCAN-D4": 2.53, "B2GP-PLYP-D3(BJ)": 2.35, "CCSD(T)": 2.48}], "agreement": {"margin": 0.05, "all methods": {"on_each_member's_sign": {"agree": 3, "disagree": 0}, "on_each_pair's_order": {"agree": 2, "disagree": 0, "too_close_to_tell": 1}}, "PBE0-D3(BJ) against ωB97M-V": {"on_each_member's_sign": {"agree": 3, "disagree": 0}, "on_each_pair's_order": {"agree": 3, "disagree": 0}, "mean_difference": 0.00667, "mean_absolute_difference_as_percent_of_the_mean_size": 3.2, "mean_absolute_difference_in_changes_between_members_as_percent_of_their_mean_size": 19.0}, "r²SCAN-D4 against ωB97M-V": {"on_each_member's_sign": {"agree": 3, "disagree": 0}, "on_each_pair's_order": {"agree": 3, "disagree": 0}, "mean_difference": -0.0467, "mean_absolute_difference_as_percent_of_the_mean_size": 7.0, "mean_absolute_difference_in_changes_between_members_as_percent_of_their_mean_size": 35.3}, "B2GP-PLYP-D3(BJ) against ωB97M-V": {"on_each_member's_sign": {"agree": 3, "disagree": 0}, "on_each_pair's_order": {"agree": 2, "disagree": 0, "too_close_to_tell": 1}, "mean_difference": -0.15, "mean_absolute_difference_as_percent_of_the_mean_size": 10.6, "mean_absolute_difference_in_changes_between_members_as_percent_of_their_mean_size": 48.3}, "CCSD(T) against ωB97M-V": {"on_each_member's_sign": {"agree": 3, "disagree": 0}, "on_each_pair's_order": {"agree": 3, "disagree": 0}, "mean_difference": -0.0333, "mean_absolute_difference_as_percent_of_the_mean_size": 10.2, "mean_absolute_difference_in_changes_between_members_as_percent_of_their_mean_size": 50.9}}}, {"quantity": "the peak of the total cross section for ionisation by electrons, in Å²", "methods_and_checks": ["The binary-encounter-Bethe (BEB) model, on PySCF's Hartree–Fock orbitals with its threshold moved to DFT's ionisation energy, or on G₀W₀'s levels from ωB97X-D3(BJ). Both have core potentials beyond Ne. On 1 measured peak cross section of a transition metal's compound, BEB on Hartree–Fock's levels is off by 0.30 Å² (2.0%), but that is too few to judge."], "members": [{"member": "IrF", "BEB on Hartree–Fock's levels": 6.44, "BEB on G₀W₀'s levels": 8.24}, {"member": "IrOF", "BEB on Hartree–Fock's levels": 6.72, "BEB on G₀W₀'s levels": 8.04}, {"member": "IrO2F", "BEB on Hartree–Fock's levels": 7.7, "BEB on G₀W₀'s levels": 9.05}], "agreement": {"BEB on G₀W₀'s levels against BEB on Hartree–Fock's levels": {"on_each_member's_sign": {"agree": 3, "disagree": 0}, "on_each_pair's_order": {"agree": 2, "disagree": 1}, "mean_difference": 1.49, "mean_absolute_difference_as_percent_of_the_mean_size": 21.4, "mean_absolute_difference_in_changes_between_members_as_percent_of_their_mean_size": 38.1}}}, {"quantity": "the mean static electronic polarisability, in Å³", "methods_and_checks": ["ωB97M-V without its VV10 term, in PySCF, with all electrons in x2c-TZVPPall and diffuse functions. The polarisability is the electronic part alone, from the dipole in small static fields. The check that follows covers only the members that are marked as within it. On 16 measured polarisabilities (of hydrides, halides, three metallocenes and OsO4), ωB97M-V is off by a mean of 0.31 Å³ (3.6%), which passes the limit of 6% that was set beforehand, as do its trends."], "members": [{"member": "IrF", "ωB97M-V": 6.17}, {"member": "IrOF", "ωB97M-V": 5.86}, {"member": "IrO2F", "ωB97M-V": 6.15}]}]}